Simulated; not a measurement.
{"formula": "CdFe2O4", "space_group": "Fd-3m", "property": "Bader charges", "method": {"name": "r²SCAN+U (U = 2.5 eV on Fe), with Bader's analysis of the density", "program": "our DFT code", "known_error": "In our tests on over 100 crystals, our DFT code's and VASP's mean charges of an element differed by 0.01 e in the median, and by about 0.3 e at most, in perchlorates, where our DFT code's match a calculation with all the electrons."}, "notes": ["A Bader charge is not an oxidation state: in a salt it's usually smaller, and in an alloy it also counts how the atoms share the space.", "Our own script averages the atoms' charges, and gives any maximum of the density on a bond between two like atoms of a non-metal or metalloid to those atoms.", "The remaining notes are on the crystal's structure and ground state.", "In our tests on oxides, the gap in r²SCAN with a U missed measured ones by 0.5 eV on average, and was about as often too wide as too narrow.", "r²SCAN+U can choose the wrong magnetic order, or give one to a crystal that really has none."], "caution": "The crystal's structure or ground state is in some doubt; see the notes after the results.", "structure": {"origin_choice": 2, "cell": {"a": 8.733}, "sites": [["Cd", "8a", 0.125, 0.125, 0.125], ["Fe", "16d", 0.5, 0.5, 0.5], ["O", "32e", 0.2673, 0.2673, 0.2673]], "relaxed_in": "r²SCAN+U (U = 2.5 eV on Fe)", "starting_structure": "a calculated one from the Materials Project"}, "values": {"mean_charges_e": {"Cd": 1.28, "Fe": 1.93, "O": -1.28}, "mean_basin_volumes_Å3": {"Cd": 16.5, "Fe": 7.8, "O": 12.8}}, "ground_state": {"method": "r²SCAN+U", "program": "our DFT code", "energy_above_hull_meV_per_atom": 15, "magnetic_order": "antiferromagnetic"}, "notes_on_the_results": {"notes": ["The remaining notes are on the crystal's structure and ground state.", "In its magnetic order, a distortion strains the crystal by up to 0.5%, which is averaged out in the structure that is given."]}, "run_times": {"this_property": ["Our DFT code, r²SCAN+U single point with Bader charges (28 atoms, 108 k-points, spin-polarised): 45 s on 16 vCPUs (AMD EPYC)."]}}